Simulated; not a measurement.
{"formula": "TeO2", "space_group": "P4_12_12", "property": "effective masses", "method": {"name": "r²SCAN without spin–orbit coupling or phonons, as the bare bands' conductivity masses, averaged over each edge's carriers at 300 K", "program": "The DFT code and BoltzTraP2 26.3.1", "known_error": "In our tests against HSE06 with spin–orbit coupling, r²SCAN's mean masses were 8% off for the electrons of 12 semiconductors and 13% off for the holes of nine, which were mostly too light."}, "notes": ["A carrier's mass is the harmonic mean over directions.", "The distance to the next band is the least at one k-point, among the states within 0.1 eV of the edge.", "Spin–orbit coupling on its heavy atoms can change the masses markedly.", "Coordinates of k are in the reciprocal axes of the conventional cell.", "The remaining notes are on the crystal's structure and ground state.", "The gap in r²SCAN is typically 20 to 30% too narrow, by our tests."], "structure": {"cell": {"a": 4.845, "c": 7.7}, "sites": [["Te", "4a", 0.0299, 0.0299, 0], ["O", "8b", 0.1392, 0.2618, 0.1841]], "relaxed_in": "r²SCAN", "starting_structure": "a measured one from the Crystallography Open Database"}, "values": {"electron_mass_mₑ": 1.1, "electron_masses_by_direction_mₑ": {"in the ab plane": 0.99, "along c": 1.3}, "electron_density_of_states_mass_mₑ": 2.7, "effective_density_of_conduction_states_at_300_K_per_cm3": 1.1e+20, "conduction_bottom_at": "near k = (0.24, 0.24, 0)", "distance_to_the_next_conduction_band_eV": 0.71, "hole_mass_mₑ": 2.4, "hole_masses_by_direction_mₑ": {"in the ab plane": 2.4, "along c": 2.3}, "hole_density_of_states_mass_mₑ": 6.8, "effective_density_of_valence_states_at_300_K_per_cm3": 4.5e+20, "valence_top_at": "near k = (0.33, 0, 0)", "distance_to_the_next_valence_band_eV": 0.07}, "ground_state": {"method": "r²SCAN", "program": "dft", "energy_above_hull_meV_per_atom": 0, "magnetic_order": "none"}, "run_times": {"this_property": ["r²SCAN single point with band energies, 2 runs (12 atoms, 75 k-points): 9 s (bands at 2 k-points) and 19 s (bands at 40 k-points) on 4 vCPUs (Intel Xeon).", "r²SCAN single point with band energies, 5 runs (12 atoms, 75 k-points): from 12 s (bands at 112 k-points) to 33 s (bands at 243 k-points) on 16 vCPUs (Intel Xeon), summing to 1.9 min.", "BoltzTraP2, band interpolation and Boltzmann transport (12 atoms, 4 bands, 578 irreducible k-points): 16 s on 4 vCPUs (AMD EPYC).", "Together these used 33 vCPU-minutes."]}}